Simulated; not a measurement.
{"formula": "ZrSe2", "space_group": "P-3m1", "property": "the gap in a hybrid that is tuned to an exact condition in this crystal", "method": {"name": "an optimally tuned hybrid, starting from the crystal as relaxed in r²SCAN+rVV10", "program": "Our DFT code; Quantum ESPRESSO 7.5 and the patched development version 8.0dev_s227 for the tuning; Wannier90 4.0.3", "run_in": "an optimally tuned hybrid with spin–orbit coupling", "in_general": "It is a PBE-based variant of Wing et al.'s hybrid (arXiv:2012.03278). Exact exchange has a share 1/ε∞ at long range. At short range it is tuned until removing an electron from a valence Wannier function costs its level's depth. Elements beyond Ni bring spin–orbit coupling. On 16 simple solids' measured cells, ours missed measured gaps by 0.13 eV on average, 0.4 at worst, allowing for omitted zero-point motion. Quantum ESPRESSO gives the energies, Wannier90 the function, pydefect the images' term and our DFT code the bands. Our own scripts find the share and the function's level and spread, and take spin–orbit coupling and off-mesh edges from a simpler hybrid.", "caveats": ["With r²SCAN's permittivity in place of a hybrid's, this version's gaps lay 0.1 eV under the published method's on average in 16 solids, and 0.3 eV under at most."]}, "notes": ["The crystal as relaxed in r²SCAN+rVV10 was calculated, with no atom moved, in a hybrid based on PBE whose share of exact exchange changes smoothly with the distance between electrons, from one value to another, and is half-way at 1.3 Å. That distance, set by a range parameter of 0.2 per bohr, is held fixed. Quantum ESPRESSO and Wannier90 tuned the share, and our DFT code gave the bands.", "The share at short range was tuned on a Wannier function of the topmost isolated valence bands (6 per formula unit), the one whose mean level was highest in a first trial. Its centre is at Se, and its spread is 2.77 Å²."], "caution": "Some of these results are doubtful; see the notes after them.", "values": {"band_gap_by_the_optimally_tuned_hybrid_in_eV": 0.91, "excess_of_the_least_direct_gap_over_the_band_gap_by_the_optimally_tuned_hybrid_in_eV": 0.82, "tuned_share_of_exact_exchange_at_short_range_in_%": 27.3, "spread_of_the_Wannier_function_that_it's_tuned_on_in_Å²": 2.77}, "structure": {"cell": {"a": 3.788, "c": 6.183}, "sites": [["Zr", "1a", 0, 0, 0], ["Se", "2d", "1/3", "2/3", 0.2537]], "relaxed_in": "r²SCAN+rVV10", "starting_structure": "a calculated one from the Materials Project"}, "notes_on_the_results": {"notes": ["At long range the share is 9.4%, the inverse of the electronic permittivity, which by perturbation theory in r²SCAN is 10.6, the mean of the principal values 6.5, 12.7 and 12.7. One share is a rough description of screening that differs so much by direction.", "In exact theory, taking an electron out of the highest filled level costs just that level's depth. A solid's bands are too spread out to show whether a hybrid obeys this, so it is asked of the function. In a cell of 36 atoms, with 0.21 eV added for the hole's periodic images, taking the electron out cost 0.05 eV more than the depth at a share of 24%, and 0.01 eV less than the depth at a share of 28%. A straight line through those gives the tuned share, 27.3%. An error of a tenth in the images' term would move that by 1.3 points.", "Band gap in the tuned hybrid, with spin–orbit coupling: 0.91 eV, indirect, from Γ to L. The least direct gap is 1.74 eV, at Γ. Without the coupling the band gap is 1.08 eV."]}, "run_times": {"this_calculation": ["Our DFT code, r²SCAN DFPT permittivity and Born charges with their ground state (3 atoms, 320 k-points, 1,568-point k-mesh for the field's response in a reduced basis): 4.8 min on 4 vCPUs (Intel Xeon).", "pydefect, image-charge correction: 2 s on 4 vCPUs (AMD EPYC).", "Our DFT code, PBE-based global hybrid single point (3 atoms, 240 k-points): 10 s on 16 vCPUs (AMD EPYC).", "Our DFT code, PBE-based global hybrid single point with band energies (3 atoms, 240 k-points, bands at 4 k-points): 18 s on 16 vCPUs (AMD EPYC).", "Our DFT code, range-separated hybrid single point (3 atoms, 240 k-points): 18 s on 16 vCPUs (Intel Xeon).", "Our DFT code, r²SCAN+SOC single point with band energies (3 atoms, 196 k-points, with a search for the band edges over many further k-points): 45 s on 4 vCPUs (Intel Xeon).", "Our DFT code, PBE-based global hybrid+SOC single point with band energies (3 atoms, 240 k-points, bands at 1 k-point): 56 s on 16 vCPUs (AMD EPYC)."]}}